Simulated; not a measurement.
{"formula": "LiSrSbS3", "space_group": "P2_1/c", "property": "Seebeck coefficient against doping and temperature", "of": {"carriers": "holes"}, "method": {"name": "Boltzmann equation at a constant relaxation time, on HSE06's bands with spin–orbit coupling, as our own script fitted them to its levels and r²SCAN's", "program": "The DFT code and BoltzTraP2 26.3.1", "known_error": "In our only tests with gaps over 1 eV in r²SCAN, on three oxides and TiCoSb, whose gaps reach 2.2 eV, it fell short of all 14 measured coefficients, typically by a third. Our checks add no k-points between the lines that a note describes, so a value can occasionally be off by several times what they show, above all where many bands cross near an edge, as in a supercell."}, "notes": ["Each mass is that of one parabolic band with as many holes and the same conductivity or Seebeck coefficient.", "The values without an axis are for grains of all orientations side by side. In so low a symmetry the axes are the conductivity's principal ones, which are found anew at each doping and temperature.", "While one sign of carrier conducts, the coefficient depends on how the relaxation time changes with energy, and not on its length. The second set of values has scattering in proportion to the density of states, which in doped crystals missed measurements by more, nearly always falling short, and sometimes had the wrong sign.", "Doping only moves the Fermi level in the static crystal's bands, which is crude at 10²¹ per cm³. Phonon drag and polarons are left out, and whether the crystal can be so doped or so heated isn't calculated.", "The remaining notes are on the crystal's structure and ground state.", "The gap in r²SCAN is typically 20 to 30% too narrow, by our tests."], "structure": {"cell": {"a": 5.999, "b": 12.4, "c": 7.974, "beta": 90.68}, "sites": [["Li", "4e", 0.2605, 0.2297, 0.1444], ["Sr", "4e", 0.2554, 0.5758, 0.1523], ["Sb", "4e", 0.2311, 0.5929, 0.6505], ["S", "4e", 0.1694, 0.1228, 0.8617], ["S", "4e", 0.2409, 0.0658, 0.3442], ["S", "4e", 0.3194, 0.7292, 0.8663]], "relaxed_in": "r²SCAN", "starting_structure": "a measured one from the Crystallography Open Database"}, "values": {"net_doping_per_cm3": [1e+18, 1e+19, 1e+20, 1e+21], "seebeck_coefficient_microvolt_per_K": {"300 K": [549, 352, 171, 65], "600 K": [660, 462, 270, 110], "900 K": [714, 516, 319, 135]}, "seebeck_coefficient_with_scattering_by_density_of_states_microvolt_per_K": {"300 K": [492, 295, 112, 12], "600 K": [586, 388, 196, 55], "900 K": [649, 451, 256, 94]}, "seebeck_coefficient_by_axis_microvolt_per_K": {"best conducting": {"300 K": [556, 360, 182, 91], "600 K": [686, 488, 298, 135], "900 K": [737, 539, 343, 152]}, "second": {"300 K": [554, 357, 172, 28], "600 K": [638, 440, 245, 64], "900 K": [683, 484, 287, 100]}, "third": {"300 K": [525, 327, 143, 52], "600 K": [629, 431, 241, 93], "900 K": [691, 493, 298, 126]}}, "conductivity_over_relaxation_time_1e18_per_ohm_m_s": {"300 K": [0.022, 0.22, 2.0, 13], "600 K": [0.016, 0.16, 1.5, 12], "900 K": [0.013, 0.13, 1.2, 10]}, "conductivity_over_relaxation_time_by_axis_1e18_per_ohm_m_s": {"best conducting": {"300 K": [0.028, 0.27, 2.5, 22], "600 K": [0.023, 0.23, 2.3, 21], "900 K": [0.021, 0.21, 2.1, 19]}, "second": {"300 K": [0.025, 0.25, 2.4, 13], "600 K": [0.017, 0.17, 1.6, 9.9], "900 K": [0.012, 0.12, 1.2, 7.8]}, "third": {"300 K": [0.013, 0.13, 1.1, 4.7], "600 K": [0.0076, 0.076, 0.69, 4.2], "900 K": [0.0053, 0.053, 0.5, 3.6]}}, "fermi_level_below_the_valence_band_top_eV": {"300 K": [-0.1, -0.04, 0.03, 0.16], "600 K": [-0.27, -0.15, -0.03, 0.14], "900 K": [-0.47, -0.29, -0.11, 0.11]}, "conductivity_mass_in_electron_masses": {"300 K": [1.3, 1.3, 1.4, 2.1], "600 K": [1.7, 1.8, 1.8, 2.4], "900 K": [2.2, 2.2, 2.3, 2.8]}, "seebeck_mass_in_electron_masses": {"300 K": [1.5, 1.5, 1.6, 2.2], "600 K": [1.8, 1.8, 1.9, 2.0], "900 K": [1.8, 1.8, 1.8, 1.8]}, "highest_power_factor_over_relaxation_time_1e10_W_per_m_K2_s": {"300 K": 6.3, "600 K": 16, "900 K": 20}, "doping_at_that_power_factor_per_cm3": {"300 K": 5e+20, "600 K": 5e+20, "900 K": 6e+20}, "seebeck_coefficient_at_that_power_factor_microvolt_per_K": {"300 K": 88, "600 K": 153, "900 K": 177}, "with_a_coefficient_of_at_least_100_microvolt_per_K": {"highest_power_factor_over_relaxation_time_1e10_W_per_m_K2_s": {"300 K": 6.3}, "doping_at_that_power_factor_per_cm3": {"300 K": 4e+20}, "seebeck_coefficient_at_that_power_factor_microvolt_per_K": {"300 K": 101}}, "gap_of_these_bands_eV": 2.45}, "ground_state": {"method": "r²SCAN", "program": "dft", "energy_above_hull_meV_per_atom": 1, "magnetic_order": "none"}, "notes_on_the_results": {"notes": ["The bands are r²SCAN's, corrected by a fit to HSE06's own levels at 36 k-points. Near the edges the fit misses a point that is left out of it by about 2 meV, on average.", "The bands have a gap of 2.45 eV, against a gap of 2.03 eV in r²SCAN with spin–orbit coupling.", "The sums count the calculated bands' states within 1.2 eV of the band edges, with BoltzTraP2's limit on the Fermi function's argument (fd._FD_XMAX) set to 60. For the second set, our script finds the mean squared velocity at each energy in bins of 0.005 meV, on up to eight randomly shifted k-meshes.", "BoltzTraP2 interpolated the bands from 455 k-points that symmetry leaves distinct, and misses further points near the edges by about 1 meV. The crystal's lattice planes lie up to 12.4 Å apart, so each k-point near a band edge was put on a line of 12 across the zone, at right angles to those planes. As a check, the sums were repeated with lines of half as many, and with a Fourier series that is smoother from one line to the next, each time with other random shifts. That changes the given tables of Seebeck coefficients and conductivities by 4% or less, with a coefficient's size taken as at least 86 μV/K and at most 500.", "The highest power factor is sought among the dopings of 10¹⁷ to 10²¹ per cm³ that give the coefficient the carriers' own sign, and leave the Fermi level within 0.5 eV of the gap. At 300 K its coefficient is under 100 μV/K in size, so the carriers' own conduction of heat would leave a poor thermoelectric."]}, "run_times": {"this_property": ["r²SCAN+SOC single point with band energies, 7 runs (24 atoms, 16 k-points): from 26 s (bands at 7 k-points) to 2.3 min (bands at 76 k-points) on 16 vCPUs (Intel Xeon), summing to 7.8 min.", "Gaussian-process model of a hybrid's correction to the bands, 3 runs: 1 to 2 s each on 4 vCPUs (AMD EPYC), summing to 5 s.", "HSE06+SOC single point with band energies, 4 runs (24 atoms, 8 k-points, light settings): from 2.4 min (bands at 6 k-points) to 3.7 min (bands at 9 k-points) on 32 vCPUs (Intel Xeon), summing to 12 min.", "r²SCAN+SOC single point with band energies, 4 runs (24 atoms, 16 k-points): from 64 s to 2.5 min (both of those: bands at 63 k-points) on 16 vCPUs (Intel Xeon), summing to 6.8 min.", "BoltzTraP2, band interpolation and Boltzmann transport, 3 runs (24 atoms, 15 bands): from 12 s to 13 s (both of those: 455 irreducible k-points) on 4 vCPUs (AMD EPYC), summing to 38 s.", "Together these used 11 vCPU-hours."]}}